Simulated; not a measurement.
{"formula": "Sr3Pd3Zn2", "space_group": "Cmcm", "property": "orbital make-up of the electronic states", "method": {"name": "r²SCAN, with Löwdin's projections of the states", "program": "our DFT code", "known_error": "In our tests on 61 crystals, our DFT code and VASP agreed within 0.05 eV on a centre and 1 point on a share nine times in ten, but another choice of orbitals often changes a share by 10 to 60% of itself, and typically moves a centre by 0.1 eV, or by 0.3 for an early metal's d and 0.7 for a metal's p."}, "notes": ["Our DFT code projects the states on free atoms' orbitals, made orthogonal by Löwdin's method, and our own script averages over energy, so counts and shares are approximate.", "A shell's centre is the mean energy of the middle 80% of its filled states, over all its element's atoms, and its marks are the means around their 10% and 90% points. Its count includes its share of the bonds, so a formally empty shell has one too.", "In our tests against measurement (in arXiv:1505.05245 and arXiv:2007.11150), r²SCAN put the d states of Zn and Cd 1.6 to 3.2 eV too high.", "Energies are from the Fermi level, and states are counted down to −12 eV, or −17 for Zn 3d. A shell may have gaps between its marks, so its centre is a mean and needn't be a level. Weight in a distant band can pull a mark far out, and the centre too.", "Densities of states are of both spins, and are converged to about 5%, except beside narrow peaks and in dips. Those at the Fermi level are averaged over about 0.1 eV, so beside a steep edge they take in its tail.", "The empty d shell of Sr is projected on for the shares, and not for the counts.", "The d shell of Sr is wide enough to take in part of the neighbours' states, so its weight at the Fermi level can be too high."], "caution": "Some of these results are doubtful; see the notes after them.", "structure": {"cell": {"a": 4.463, "b": 11.316, "c": 15.014}, "sites": [["Sr", "4c", 0, 0.131, 0.25], ["Sr", "8f", 0, 0.4149, 0.1076], ["Pd", "4c", 0, 0.8188, 0.25], ["Pd", "8f", 0, 0.118, 0.0379], ["Zn", "8f", 0, 0.2866, 0.5895]], "relaxed_in": "r²SCAN", "starting_structure": "a calculated one from the Alexandria database"}, "values": {"filled_shells": {"Pd 4d": {"electrons_per_atom": 9.7, "centre_eV": -2.79, "lower_mark_eV": -3.6, "upper_mark_eV": -2.0}, "Zn 3d": {"electrons_per_atom": 10.0, "centre_eV": -7.28, "lower_mark_eV": -7.3, "upper_mark_eV": -7.2}}, "states_at_the_fermi_level_per_eV_per_atom": 0.4, "mean_states_per_eV_per_atom_in_ranges_from_the_fermi_level": {"−1.5 to 0 eV": 0.37, "−0.3 to 0 eV": 0.36, "0 to 0.3 eV": 0.4, "0 to 1.5 eV": 0.57}, "shares_at_the_fermi_level_percent": {"Sr 4d": 43, "Pd 4d": 11, "the rest": 46}, "states_at_the_fermi_level_per_eV_per_atom_of_its_element": {"Sr 4d": 0.46, "Pd 4d": 0.12, "Zn 3d": 0.006}}, "ground_state": {"method": "r²SCAN", "program": "our DFT code", "energy_above_hull_meV_per_atom": 20, "magnetic_order": "none"}, "notes_on_the_results": {"notes": ["Within 1.5 eV of the Fermi level the density of states, per eV and atom and averaged over about 0.1 eV, is highest (0.79) at +1.20 eV. Within 1.5 eV of the Fermi level it is lowest (0.24) at −0.90 eV.", "The rest of the states lies in shells that aren't named, such as most elements' outer s, or in no orbital, as between the atoms. At the Fermi level it is so large that the named shells are a poor description. Most metals' empty p shells aren't projected on, so their neighbours' counts and shares take in part of that weight."]}, "run_times": {"this_property": ["Our DFT code, r²SCAN single point with density of states, 2 runs (16 atoms, 243 k-points, 1,280-point k-mesh for the density of states): 81 to 86 s each on 16 vCPUs (AMD EPYC).", "Of these, the runs added for the analysis of the shells (methods run: r²SCAN) used 22 vCPU-minutes.", "Of these, the runs added for the analysis of the Fermi level (methods run: r²SCAN) used 23 vCPU-minutes.", "A calculation may also rest on runs that weren't added for it."]}}